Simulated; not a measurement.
{"formula": "Ta4Ni2N", "space_group": "Fd-3m", "property": "optical response and colour of a metal", "method": {"name": "r²SCAN", "program": "dft", "known_error": "In our tests on 21 metals, its reflectance near 633 nm missed the measured one by 4 percentage points in the median, but by 19 to 28 in copper, TiN and AuAl₂, and in an earlier test by 38 in VN."}, "notes": ["The spectrum is that of independent particles, without local fields or spin–orbit coupling. The free electrons' damping isn't calculated, but taken as 0.1 eV. The transitions between bands are smeared by 0.1 eV, and their lifetimes, which would smooth peaks and dips, are left out.", "A reflectance is a flat surface's at normal incidence, and the colour is that of its mirror reflection in daylight. They and ε are means over polarisations. The film is free-standing and has that mean ε, and the sunlight is AM1.5G. The sphere is far smaller than the wavelength, and a value for a range is a mean over photon energy.", "The lowest plasmon is taken as the first energy at which ε₁ rises through zero with an ε₂ under 2, or under 5 if that zero is sharp. The strongest peak of energy loss can lie far higher. Over 8 eV ε₁ often grazes zero, so the plasmon can be many eV wide, and another zero could have counted. Its energy hasn't been tested against measurement."], "structure": {"origin_choice": 2, "cell": {"a": 11.537}, "sites": [["Ta", "16c", 0, 0, 0], ["Ta", "48f", 0.441, 0.125, 0.125], ["Ni", "32e", 0.205, 0.205, 0.205], ["N", "16d", 0.5, 0.5, 0.5]], "relaxed_in": "r²SCAN", "starting_structure": "a calculated one from the Materials Project"}, "values": {"unscreened_plasma_energy_of_free_electrons_eV": 2.24, "lowest_plasmon_eV": 21.32, "interband_onset_eV": null, "reflectance_percent": {"450 nm": 49, "550 nm": 50, "633 nm": 53, "650 nm": 52}, "permittivity_at_633_nm": {"ε1": 7.0, "ε2": 24}, "interband_ε2": {"0.5 eV": 47, "0.75 eV": 47, "1 eV": 40, "1.25 eV": 31, "1.5 eV": 25, "2 eV": 24, "3 eV": 17, "5 eV": 13}, "colour_CIELAB": {"L*": 77, "a*": 2, "b*": 2, "C*": 3}, "sunlight_absorbed_by_an_opaque_piece_percent": 45, "daylight_through_a_10_nm_film_percent": 21, "absorption_of_a_small_sphere_in_water_um2_per_um3": {"400 to 700 nm": 11, "700 to 1350 nm": 4.6}, "mean_interband_ε2_from_800_to_2500_nm": 38}, "ground_state": {"method": "r²SCAN", "program": "dft", "energy_above_hull_meV_per_atom": 0, "magnetic_order": "none"}, "notes_on_the_results": {"notes": ["The mean ε₁ first rises through zero at 0.51 eV, but with an ε₂ of 49 that is too damped to count as a plasmon. The lowest zero that is sharp, or has little loss, is the plasmon at 21.32 eV.", "The mean ε₂ of the transitions between bands is already over 1 at 0.3 eV, the lowest energy that is looked at, so no onset is given. A clear window, in which it stays under 1 just above the plasmon, is looked for only where the plasmon lies under 5 eV.", "The absorption of a small sphere of it in water has no strong, clear peak between 0.5 and 5 eV, but rises to 43 μm² per μm³ by 5 eV. The sphere's plasmon needs ε₁ near −3.5 and a small ε₂."]}, "run_times": {"this_property": ["r²SCAN single point with independent-particle optics (28 atoms, 6×6×6 k-mesh, 239 empty bands): 15 min on 16 vCPUs (AMD EPYC)."]}}